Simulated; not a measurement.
{"formula": "BaSiTeO6", "space_group": "P312", "property": "infrared spectrum", "method": {"name": "r²SCAN, from the harmonic vibrations at Γ and the Born charges", "program": "dft", "known_error": "In our tests of r²SCAN on 200 measured infrared and Raman lines of 41 crystals, half of the frequencies were within 1.6% and nine in ten within 7%, soft ones worst, but no intensity was compared with a measurement."}, "notes": ["By symmetry, the optical modes are 3A1, seen in Raman spectra alone; 5A2, seen in infrared spectra alone; and 8E, seen in both Raman and infrared spectra.", "Only a few kinds of bond are examined in naming a mode's motion, so it may also stretch others.", "The lines are at their harmonic, transverse frequencies. Stability away from Γ wasn't calculated. Intensities are areas, averaged over directions and for a mole of the formula as it's written. A relative one has the largest as 100, and is null where symmetry forbids the line. Brackets give the direction of the field that is absorbed. Only the main shares of the kinetic energy are given.", "The values leave out spin–orbit coupling.", "The remaining notes are on the crystal's structure and ground state.", "The gap in r²SCAN is typically 20 to 30% too narrow, by our tests."], "values": {"infrared_active_lines": 13, "strongest_line_cm-1": 559, "its_intensity_km_per_mol": 2987, "total_intensity_km_per_mol": 6083, "highest_polar_longitudinal_frequency_cm-1": 815, "lines": [{"frequency_cm-1": 95, "symmetry": "E (⊥ c)", "relative_intensity": 4, "raman_active": true, "kinetic_energy": "Ba 64%, Te 18%"}, {"frequency_cm-1": 136, "symmetry": "A2 (∥ c)", "relative_intensity": 6, "raman_active": false, "kinetic_energy": "Ba 60%, O 26%"}, {"frequency_cm-1": 233, "symmetry": "A2 (∥ c)", "relative_intensity": 0, "raman_active": false, "kinetic_energy": "Te 40%, Si 29%, O 29%"}, {"frequency_cm-1": 246, "symmetry": "E (⊥ c)", "relative_intensity": 1, "raman_active": true, "kinetic_energy": "O 99%"}, {"frequency_cm-1": 333, "symmetry": "A2 (∥ c)", "relative_intensity": 2, "raman_active": false, "kinetic_energy": "O 77%, Si 19%"}, {"frequency_cm-1": 334, "symmetry": "A1", "relative_intensity": null, "raman_active": true, "kinetic_energy": "O 100%"}, {"frequency_cm-1": 344, "symmetry": "E (⊥ c)", "relative_intensity": 24, "raman_active": true, "kinetic_energy": "O 80%, Te 20%"}, {"frequency_cm-1": 452, "symmetry": "E (⊥ c)", "relative_intensity": 18, "raman_active": true, "kinetic_energy": "O 85%"}, {"frequency_cm-1": 505, "symmetry": "E (⊥ c)", "relative_intensity": 1, "raman_active": true, "kinetic_energy": "O 47%, Si 41%"}, {"frequency_cm-1": 559, "symmetry": "E (⊥ c)", "relative_intensity": 100, "raman_active": true, "kinetic_energy": "O 61%, Si 38%", "motion": "stretches Si–O"}, {"frequency_cm-1": 621, "symmetry": "E (⊥ c)", "relative_intensity": 6, "raman_active": true, "kinetic_energy": "O 91%", "motion": "stretches Te–O"}, {"frequency_cm-1": 638, "symmetry": "A2 (∥ c)", "relative_intensity": 7, "raman_active": false, "kinetic_energy": "O 79%, Si 21%", "motion": "stretches Si–O"}, {"frequency_cm-1": 692, "symmetry": "A1", "relative_intensity": null, "raman_active": true, "kinetic_energy": "O 100%", "motion": "stretches Si–O"}, {"frequency_cm-1": 716, "symmetry": "A2 (∥ c)", "relative_intensity": 31, "raman_active": false, "kinetic_energy": "O 65%, Si 21%", "motion": "stretches Te–O"}, {"frequency_cm-1": 743, "symmetry": "A1", "relative_intensity": null, "raman_active": true, "kinetic_energy": "O 100%", "motion": "stretches Te–O"}, {"frequency_cm-1": 747, "symmetry": "E (⊥ c)", "relative_intensity": 3, "raman_active": true, "kinetic_energy": "O 97%", "motion": "stretches Te–O"}]}, "structure": {"cell": {"a": 4.98, "c": 5.849}, "sites": [["Ba", "1a", 0, 0, 0], ["Si", "1d", "1/3", "2/3", 0.5], ["Te", "1f", "2/3", "1/3", 0.5], ["O", "6l", 0.0185, 0.3964, 0.6794]], "relaxed_in": "r²SCAN", "starting_structure": "a calculated one, made by putting other elements into a structure from the Materials Project or the Crystallography Open Database and relaxing it with the learned potential PET-OMat"}, "ground_state": {"method": "r²SCAN", "program": "dft", "energy_above_hull_meV_per_atom": 18, "magnetic_order": "none"}, "notes_on_the_results": {"notes": ["The Born charges, as means over directions and each element's atoms, are 2.84 for Ba, 3.62 for Si, 4.57 for Te and −1.84 for O. A line's dipole needn't follow from the mean Born charges, since their principal values run from 2.43 to 3.66 for Ba, from 2.32 to 4.27 for Si and from −2.31 to −1.19 for O."]}, "run_times": {"this_property": ["r²SCAN DFPT Γ-point phonons, permittivity and Born charges with their ground state (9 atoms, 81 k-points, further k-points of its own for the field's response): 16 s on 16 vCPUs (AMD EPYC)."]}}